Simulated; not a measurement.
{"formula": "Sr3Al2As4", "space_group": "C2/c", "property": "point defect", "of": {"defect": "Cr on Al's site"}, "method": {"name": "r²SCAN+rVV10 supercell at one k-point, searched from several starting structures in PBEsol, corrected for its size, and set against HSE06's band edges", "program": "VASP 6.6.1, with our DFT code for the band edges and the permittivity, and pydefect 0.10.1 for the correction", "known_error": "Twenty-nine levels of Ti to Cu, nearly all in tetrahedral semiconductors, were 0.2 eV from measured ones on average, but both in gaps of over 3.5 eV were 0.8 too high; formation energies were 0.5 eV off for Schottky and Frenkel pairs, nearly all in halides, and a like calculation of neutral oxygen vacancies was 0.8 eV off."}, "notes": ["Charges from +3 to −3 were calculated, in a supercell of 54 atoms whose images lie 10.4 Å apart. There, at one mean-value k-point, away from Γ, VASP relaxed 39 defect structures with PBEsol, and then, with r²SCAN+rVV10, the best at each charge that the defect held. A relaxation stops, often at its first step in the second functional, once it is predicted to gain under 4 meV more in the first or 8 meV in the second, and that gain is counted. One that runs out of steps may have up to 50 meV left. The size correction (after Kumagai and Oba) uses a static permittivity of 13.6 to 17.4 by axis.", "The remaining notes are on the crystal's structure and ground state.", "The gap in r²SCAN+rVV10 is typically 20 to 30% too narrow, by our tests."], "caution": "Some of these results are doubtful; see the notes after them.", "structure": {"cell": {"a": 13.5, "b": 10.442, "c": 6.806, "beta": 90.48}, "sites": [["Sr", "4e", 0, 0.0982, 0.25], ["Sr", "8f", 0.1221, 0.3704, 0.5381], ["Al", "8f", 0.205, 0.1234, 0.9189], ["As", "8f", 0.116, 0.3245, 0.0245], ["As", "8f", 0.159, 0.0822, 0.5741]], "relaxed_in": "r²SCAN+rVV10", "starting_structure": "a calculated one from the Materials Project"}, "values": {"host_band_gap_eV": 1.78, "stable_charges": [1, 0, -1, -2], "further_charges_may_be_stable": true, "transition_levels": [{"charges": "+1/0", "above_valence_band_eV": 0.3, "below_conduction_band_eV": 1.47}, {"charges": "0/-1", "above_valence_band_eV": 0.7, "below_conduction_band_eV": 1.08}, {"charges": "-1/-2", "above_valence_band_eV": 1.23, "below_conduction_band_eV": 0.55}], "formation_energy_with_fermi_level_at_valence_band_top_eV": {"+2": 0.87, "+1": 0.35, "0": 0.66, "-1": 1.35, "-2": 2.58, "-3": 5.0}, "formation_energy_with_fermi_level_in_mid_gap_eV": 0.46, "growth_for_these_energies": {"favours_the_defect": "most", "chemical_potentials_from_elements_at_0_K_eV": {"Cr": 0.0, "Al": -0.77}, "in_equilibrium_with": ["solid Sr₃AlAs₃ from the Materials Project", "solid CrAs from the Materials Project"]}, "unpaired_electrons": {"+1": 2, "0": 3, "-1": 4, "-2": 5}, "capture_of_a_carrier": {"charge_before": 0, "captures": "electron", "zero_phonon_line_eV": 1.08, "relaxation_energy_eV": 0.27, "mean_phonon_energy_meV": 24, "huang_rhys_factor": 11.4, "classical_barrier_to_nonradiative_capture_eV": 0.59, "emission_peak_if_radiative_eV": 0.81, "emission_width_at_300_K_eV": 0.29}}, "ground_state": {"method": "r²SCAN+rVV10", "program": "our DFT code", "energy_above_hull_meV_per_atom": 0, "magnetic_order": "none"}, "notes_on_the_results": {"notes": ["Aligned by the mean electrostatic potential, HSE06's valence-band top lies 0.19 eV below r²SCAN+rVV10's, and its conduction-band bottom 0.12 eV above r²SCAN+rVV10's, whose gap is 1.46 eV with the supercell's settings. Unless it is said below, a deep level stays put while those edges move, so its depth changes by that edge's shift.", "At a charge of +1, with two unpaired electrons and 84% of the atoms' spin on one Cr, it has 4 As at 2.41 to 2.45 Å, where Al had 4 As at 2.46 to 2.53 Å. At a charge of 0, with three unpaired electrons and 89% of the atoms' spin on one Cr, it has 4 As at 2.46 to 2.54 Å, where Al had 4 As at 2.46 to 2.53 Å. At a charge of −1, with four unpaired electrons and 93% of the atoms' spin on one Cr, it has 4 As at 2.52 to 2.61 Å and 1 Al at 2.98 Å, where Al had 4 As at 2.46 to 2.53 Å and 1 Al at 3.11 Å. At a charge of −2, with five unpaired electrons and 93% of the atoms' spin on one Cr, it has 4 As at 2.60 to 2.66 Å and 1 Al at 2.86 Å, where Al had 4 As at 2.46 to 2.53 Å.", "At a charge of 0 the defect can capture an electron from the conduction-band bottom, which frees 1.08 eV. The atoms then move, by 2.4 amu^½ Å in mass-weighted distance, and give 0.27 eV to phonons, so the emission peaks at 0.81 eV. Of that relaxation, 0.10 eV is the correction for the cell's size, mostly for the ions' polarisation beyond it. The motion and its forces are only those within the cell. By the forces that set off that motion, the phonons' mean energy is 24 meV, and so the Huang–Rhys factor is 11. That makes the band 0.19 eV wide at half its height in the cold, and 0.29 eV at 300 K. The two states' parabolas cross 0.59 eV up, which is the classical barrier to capture without light. Any error in HSE06's gap passes into these energies. Stiff modes rule the phonons' mean energy, so the Huang–Rhys factor is a lower bound. This isn't the light of a transition within Cr's own d or f shells, which wasn't calculated. In our tests in GaN, this method's emission peaks were 0.15 to 0.9 eV too low.", "Where Cr has a partly filled d or f shell, its levels are less sure, since r²SCAN misplaces such a shell. At a charge of +3 a state with two unpaired electrons lay lowest in PBEsol, but had some of its charge in a band. So the one that was kept, with no unpaired electrons, may be an excited state, and that charge more stable than it seems.", "With the Fermi level at the valence-band top, the formation energy is 1.72 eV at a charge of +3. By these runs that charge is never stable, and in a larger cell the defect may not keep it.", "With the Fermi level less than 0.49 eV below the conduction-band bottom its energy is below zero, so it would form until it had pushed the Fermi level back.", "At a charge of +2 and −3, where it isn't stable, the last carriers may be the band's own, which only so small a cell holds near the defect. Only the nearest neighbours are listed, so longer bonds may be left out."]}, "run_times": {"this_property": ["Our DFT code, r²SCAN single point (18 atoms, 24 k-points): 7 s on 4 vCPUs (AMD EPYC).", "Our DFT code, r²SCAN single point (18 atoms, 90 k-points): 14 s on 16 vCPUs (AMD EPYC).", "Our DFT code, r²SCAN single point with band energies (18 atoms, 24 k-points, bands at 64 k-points): 16 s on 16 vCPUs (AMD EPYC).", "Our DFT code, r²SCAN single point with band energies, 2 runs (18 atoms): 12 s (24 k-points, bands at 5 k-points) and 27 s (50 k-points, bands at 4 k-points) on 4 vCPUs (AMD EPYC).", "Our DFT code, HSE06 single point with band energies (18 atoms, 36 k-points, bands at 1 k-point): 2.2 min on 32 vCPUs (AMD EPYC).", "Our DFT code, r²SCAN DFPT Γ-point phonons, permittivity and Born charges with their ground state (18 atoms, 30 k-points, further k-points of its own for the field's response): 7.4 min on 16 vCPUs (Intel Xeon).", "pydefect, finite-size charge corrections, 44 runs: 2 to 3 s each on 4 vCPUs, summing to 1.8 min.", "Its runs, timed or not, include those on the perfect crystal, and any on an element, but not those behind its hull of competing phases."]}}